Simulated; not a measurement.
{"subject": "A step of wet etching: the Si–H bond of SiH(SiH₃)₂–H, attacked in water by H₂O₂ with HCl, as an oxidant, with 3 further water molecules", "context": "The cluster is a free molecule that stands for one site of silicon, with no lattice to hold it. The etchant is met in the SC-2 clean. Clusters and etchants are crossed systematically, so this needn't be a workable etch, and one step's rate isn't a film's etch rate.", "cluster_smiles": "[SiH3][SiH:1]([SiH3])[H:2]", "etchant_smiles": "[OH:3][OH:4].Cl", "numbered_atoms": "1 is the centre, 2 leaves it, and 3 or an atom like it attacks, and parts from 4. Protons on N, O, S and halogens are free to move, so the names are of the starting forms.", "total_charge": 0, "method": {"search": "A learned potential (OrbMol-v2), with a correction for the solvent that we fitted to DFT, searched at random for the complexes, intermediates and saddles, with protons passing directly or by way of the other molecules. It kept only paths on which the named etchant breaks the named bond, though a water may bind the centre too, and which leave the cluster's other bonds whole. So an attack by another of the molecules, on another bond or on a capping group may be faster. Most of that search ran on a quicker network that we taught to copy the potential, which then refined the lowest. A further search sought only a 1,2-shift, in which the oxidant's O binds one end of the bond, and the other end moves on to it as the oxidant splits. All structures are closed shells, so no path by way of radicals, or of the solid's own electrons and holes, was searched.", "structures_and_vibrations": "B3LYP-D4 in PySCF, in a C-PCM continuum of water with SMD's radii (but at least 2 Å for metals), then converged the lowest candidates, followed each saddle downhill to both its ends by relaxations in short steps, and gave the vibrations, by differences of its forces. Its basis is def2-SVP on H to F, and def2-TZVP on heavier atoms without the main groups' f functions, with diffuse functions on N, chalcogens and halogens. Every structure, vibration and energy here is from DFT or beyond. ", "energies": "Final energies are single points by PySCF, in the def2-TZVPD basis with density fitting, in SMD's continuum of water at 25 °C, with SMD18's radii for Br and I and at least 2 Å for each metal. Elements past Kr have def2's scalar-relativistic core potentials, and there is no other relativity, no spin–orbit coupling and no counterpoise correction. The second continuum is C-PCM, with 1.2 times the van der Waals radii (1.32 Å for H, and at least 2.4 Å for metals) and no surface tensions. The values in a vacuum are on the same structures. There most ions with two or more negative charges don't bind their last electrons, which only the basis holds in. CCSD(T) is a composite estimate of its basis limit in a vacuum, with ωB97M-V's solvation energy added: Hartree–Fock in quadruple zeta, MP2's correlation extrapolated from triple and quadruple zeta (both by PySCF), and Psi4's DLPNO-CCSD(T) less its local MP2 in triple zeta, with its normal cut-offs, but for a tight one on pairs and looser ones on triples. The bases are jun-cc-pV(n+d)Z for H, B to F and Al to Cl, cc-pwCVnZ for the d block, and aug-cc-pwCVnZ less its highest diffuse shell for the heavier p block, with core potentials from Cu on. The d block's outer cores and the heavier p block's d shells are correlated, and other cores are frozen. On 14 small reactions of ours, the local approximation was 0.014 eV (0.6% of their mean size) from canonical CCSD(T) on average, and at most 0.04 eV (3%), and bound every complex a little too weakly.", "charges_and_bond_orders": "Charges, Wiberg's bond orders (both in intrinsic atomic orbitals) and frontier levels are ωB97M-V's in SMD. Atoms are numbered by their lines in that point's own structure, and angles are in degrees.", "free_energies": "A free energy adds to each method's energy the zero-point and thermal terms of a rigid rotor and harmonic oscillator, with Grimme's free-rotor entropy for soft modes, at 1 mol/L. Each state is the lowest arrangement that was found for it, with no symmetry number or entropy of conformers, so values are for one bond. Changes of conformer and of hydrogen bonds, the moves of protons away from an intermediate's centre or within the reactants' and products' complexes, and a metal's uptake of water are all taken to be fast.", "barriers_and_rates": "The barrier is the largest rise in free energy along the path, from the separate reactants, their complex, or any intermediate that is reached before that rise's top. B3LYP-D4, with estimated thermal terms, judges which minima off the path are so reached. But where such a minimum seemed deep enough to raise the barrier, and its way in lay within about 30 kJ/mol of that top, ωB97M-V at 25 °C settles it for all methods. Every method's barrier is along the path that is lowest by ωB97M-V, which needn't be its own lowest. Rates are Eyring's, with no tunnelling or recrossing. The continuum is that of pure water at 25 °C at every temperature, which is a rough stand-in for a hot or concentrated bath, and its own entropy is counted in the energy. Bringing molecules together costs a gas's entropy here, so a barrier from the separate reactants probably grows too fast with temperature, by roughly 15 kJ/mol in 100 K, and these rates give no reliable activation energy."}, "known_errors": "These calculations missed their check against measurements, in every method. On 31 measured rates of molecules in water, ωB97M-V's barriers are 13 kJ/mol (17%) off on average, which is over a hundredfold in rate. It orders 49 of 53 clearly different pairs of molecules' rates rightly, but its differences are about as far off as the measured ones are large. Against 19 etch rates of Si, Ge and their compounds, each taken as one site's barrier, it's 27 kJ/mol (30%) off, and orders only 16 of 21 clear pairs rightly, so it doesn't predict selectivities. Its 22 activation energies are 30 kJ/mol (51%) too low on average. No molecule tested an oxidation, fluoride's attack on Si, or any bond of Si or Ge but Si–O, and nothing tested HfO₂, ZrO₂, a low-k film or any III–V compound but AlN. For Si–Si and Si–H bonds, ωB97M-V's barriers are 4 kJ/mol (5%) off on average against five etch rates of silicon, in baths with no oxidant. In our oxidations by peroxides, ωB97M-V is on average 14 kJ/mol (about 12% of the barrier) above CCSD(T) at 100 highest saddles whose O–O is over 1.7 Å, by up to 49, but on average level with it at 292 shorter ones. So a barrier with a long O–O is probably too high, and its choice between two mechanisms with unlike O–O lengths is unreliable. The products' complex is the lowest oxidised form that was found, which may lie further steps beyond the last saddle. In our own tests, three new searches in place of the one, with an earlier and less thorough way of following them up, moved 102 barriers by 4 kJ/mol (6%) on average, 13 of them by over 10, and by at most 26. Converging and vibrating the structures again in a triple-zeta basis on every atom moved 21 smaller cases' barriers by 1.2 kJ/mol (1.4%) on average, and by at most 4. The forces leave out the grid's response. Adding it, on a finer grid, moved 34 structures' free energies by 0.3 kJ/mol on average (0.4% of a typical barrier), and by at most 3.", "separate_reactants": {"about": "The zero of every level is the cluster alone at 1 mol/L, and the etchant together with its waters at 1 mol/L, each in the continuum. That leaves out the coming together of Cl⁻, H₃O⁺ and H₂O₂ from a dilute bath, whose free energy is +42 kJ/mol by ωB97M-V at 1 mol/L, from three waters round each.", "cluster": {"centre": "Si2", "centre's_charge": 0.2, "centre's_neighbours": [{"atoms": "Si2–H7", "group": "H, which leaves", "length_ang": 1.489, "bond_order": 0.96, "charge": -0.11}, {"atoms": "Si2–Si1", "group": "SiH₃", "length_ang": 2.347, "bond_order": 1.01, "charge": 0.4, "angle_from_the_leaving_atom": 110}, {"atoms": "Si2–Si3", "group": "SiH₃", "length_ang": 2.348, "bond_order": 1.01, "charge": 0.4, "angle_from_the_leaving_atom": 110}, {"atoms": "Si2–H8", "group": "H", "length_ang": 1.489, "bond_order": 0.96, "charge": -0.11, "angle_from_the_leaving_atom": 108}], "highest_filled_eV": -9.796, "lowest_empty_eV": 1.121}, "etchant_with_its_waters": {"molecules": "H₂O₂ + Cl⁻ + H₃O⁺ + 2 H₂O", "highest_filled_eV": -9.955}}, "mechanism": "oxidation in one step", "lowest_path_found": [{"point": "the reactants' complex", "molecules": "Si₃H₈ + H₂O₂ + Cl⁻ + H₃O⁺ + 2 H₂O", "free_energy_at_25_C_kJ_per_mol": {"ωB97M-V": 31.9, "PBE0-D3(BJ)": 30.8, "r²SCAN-D4": 32.3, "LC-ωPBE-D3(BJ)": 31.7, "CCSD(T)": 33.6, "ωB97M-V in C-PCM": 36.6}, "energy_without_thermal_terms_by_ωB97M-V_kJ_per_mol": -15.9, "centre": "Si2", "centre's_charge": 0.19, "centre's_neighbours": [{"atoms": "Si2–H4", "group": "H, which leaves", "length_ang": 1.49, "bond_order": 0.96, "charge": -0.11}, {"atoms": "Si2–Si1", "group": "SiH₃", "length_ang": 2.348, "bond_order": 1.01, "charge": 0.4, "angle_from_the_leaving_atom": 109}, {"atoms": "Si2–Si3", "group": "SiH₃", "length_ang": 2.347, "bond_order": 1.01, "charge": 0.4, "angle_from_the_leaving_atom": 109}, {"atoms": "Si2–H14", "group": "H", "length_ang": 1.487, "bond_order": 0.96, "charge": -0.11, "angle_from_the_leaving_atom": 108}]}, {"point": "saddle 1", "what": "Between the two ends of its descents, Si2–O5 forms, H4–O6 forms, Si2–H4 breaks, O5–O6 breaks and H21 moves from O10 to O6.", "unstable_mode_per_cm": "804i", "that_mode_mostly_changes": ["Si2–H4", "O5–O6", "Si2–O5"], "free_energy_at_25_C_kJ_per_mol": {"ωB97M-V": 140.3, "PBE0-D3(BJ)": 118.5, "r²SCAN-D4": 86.3, "LC-ωPBE-D3(BJ)": 161.5, "CCSD(T)": 127.6, "ωB97M-V in C-PCM": 139.6}, "energy_without_thermal_terms_by_ωB97M-V_kJ_per_mol": 97.8, "centre": "Si2", "centre's_charge": 0.25, "centre's_neighbours": [{"atoms": "Si2–H4", "group": "H, which leaves", "length_ang": 1.577, "bond_order": 0.66, "charge": -0.02}, {"atoms": "Si2–Si1", "group": "SiH₃", "length_ang": 2.352, "bond_order": 0.99, "charge": 0.42, "angle_from_the_leaving_atom": 107}, {"atoms": "Si2–Si3", "group": "SiH₃", "length_ang": 2.352, "bond_order": 0.99, "charge": 0.42, "angle_from_the_leaving_atom": 107}, {"atoms": "Si2–O5", "group": "OH(O)", "length_ang": 2.936, "bond_order": 0.11, "charge": -0.39, "hydrogen_bonds_accepted": 0, "angle_from_the_leaving_atom": 11}, {"atoms": "Si2–H14", "group": "H", "length_ang": 1.492, "bond_order": 0.94, "charge": -0.1, "angle_from_the_leaving_atom": 101}], "other_changing_bonds": [{"atoms": "O5–O6", "length_ang": 1.729, "bond_order": 0.66}, {"atoms": "O6–H21", "length_ang": 1.043, "bond_order": 0.62}, {"atoms": "O10–H21", "length_ang": 1.493, "bond_order": 0.21}]}, {"point": "the products' complex", "molecules": "Si₃H₈O + H₃O⁺ + Cl⁻ + 3 H₂O", "free_energy_at_25_C_kJ_per_mol": {"ωB97M-V": -396.9, "PBE0-D3(BJ)": -396.1, "r²SCAN-D4": -395.6, "LC-ωPBE-D3(BJ)": -400.1, "CCSD(T)": -406.0, "ωB97M-V in C-PCM": -394.5}, "energy_without_thermal_terms_by_ωB97M-V_kJ_per_mol": -456.6, "centre": "Si2", "centre's_charge": 0.68, "centre's_neighbours": [{"atoms": "Si2–H4", "group": "H(O), which leaves", "length_ang": 2.988, "bond_order": 0, "charge": 0.39}, {"atoms": "Si2–Si1", "group": "SiH₃", "length_ang": 2.355, "bond_order": 0.96, "charge": 0.35}, {"atoms": "Si2–Si3", "group": "SiH₃", "length_ang": 2.353, "bond_order": 0.97, "charge": 0.36}, {"atoms": "Si2–O5", "group": "OH", "length_ang": 1.676, "bond_order": 0.73, "charge": -0.88, "hydrogen_bonds_accepted": 0}, {"atoms": "Si2–H14", "group": "H", "length_ang": 1.489, "bond_order": 0.91, "charge": -0.15}]}], "barrier": {"at_25_C_kJ_per_mol": {"ωB97M-V": 140.3, "PBE0-D3(BJ)": 118.5, "r²SCAN-D4": 86.3, "LC-ωPBE-D3(BJ)": 161.5, "CCSD(T)": 127.6, "ωB97M-V in C-PCM": 139.6}, "range_over_the_methods_kJ_per_mol": 75.2, "that_range_as_percent_of_ωB97M-V's_barrier": 54, "by_ωB97M-V_it_runs": "from the separate reactants to saddle 1", "its_parts_by_ωB97M-V_kJ_per_mol": {"energy_in_a_vacuum": 64.9, "the_continuum": 32.9, "zero_point_energy": -6.0, "thermal_enthalpy": 2.7, "minus_T_times_entropy": 45.8}, "the_same_rise_by_the_structures'_B3LYP-D4_kJ_per_mol": 115.6}, "rates": [{"celsius": 25, "barrier_by_ωB97M-V_kJ_per_mol": 140.3, "log10_of_the_rate_per_second_with_1_mol_per_L_of_etchant_with_its_parts_together": {"ωB97M-V": -11.8, "PBE0-D3(BJ)": -8.0, "r²SCAN-D4": -2.3, "LC-ωPBE-D3(BJ)": -15.5, "CCSD(T)": -9.6, "ωB97M-V in C-PCM": -11.7}}, {"celsius": 80, "barrier_by_ωB97M-V_kJ_per_mol": 149.2, "log10_of_the_rate_per_second_with_1_mol_per_L_of_etchant_with_its_parts_together": {"ωB97M-V": -9.2, "PBE0-D3(BJ)": -6.0, "r²SCAN-D4": -1.2, "LC-ωPBE-D3(BJ)": -12.3, "CCSD(T)": -7.3, "ωB97M-V in C-PCM": -9.1}}], "net_reaction": {"about": "That bond's reaction with the neutral reagent, between separate molecules in the continuum with no explicit water, each at 1 mol/L but for water, which is pure. The path's own products may differ from these, as by taking up water. Against eight measured equilibria, ωB97M-V's net reactions are 28 kJ/mol (109%) too favourable for the four in which HF replaces a borate's OH, and 6 (47%) off on average for the rest.", "smiles": "OO + [SiH3][SiH2][SiH3] >> O + O[SiH]([SiH3])[SiH3]", "free_energy_at_25_C_kJ_per_mol": {"ωB97M-V": -398.8, "PBE0-D3(BJ)": -393.0, "r²SCAN-D4": -395.1, "LC-ωPBE-D3(BJ)": -399.4, "CCSD(T)": -409.6, "ωB97M-V in C-PCM": -396.2}, "energy_without_thermal_terms_by_ωB97M-V_kJ_per_mol": -415.7}, "other_saddles_or_held_points": {"about": "These are the structures' own B3LYP-D4 energies, with no thermal terms, above the reactants' complex. None is on the paths above.", "list": [{"between": ["the reactants' complex", "the products' complex"], "is_a_saddle": true, "energy_kJ_per_mol": 105.2, "changing_bonds_ang": ["Si–H 1.54", "Si–O 2.00", "H–O 1.75", "O–O 1.66", "O–H 1.55", "O–H 1.03"]}, {"between": ["the products' complex", "an adduct"], "is_a_saddle": true, "energy_kJ_per_mol": 126.4, "changing_bonds_ang": ["Si–H 1.55", "H–O 1.79", "O–O 1.64"]}]}, "starts_in_the_search": 10425, "series": ["Si–H, with H or SiH₃ on the centre, in which what changes is the number of SiH₃ groups on the centre", "MH–H with two M′H₃ groups, in which what changes is the elements M and M′", "SiH(SiH₃)₂–H with each etchant"], "structures_ang": {"the separate cluster": ["Si 0.111 -1.782 0.814", "Si -0.860 0.305 0.353", "Si 0.521 1.559 -1.073", "H 0.327 -2.533 -0.451", "H 1.427 -1.596 1.481", "H -0.759 -2.597 1.703", "H -2.189 0.105 -0.289", "H -1.071 1.049 1.626", "H -0.070 2.893 -1.359", "H 0.709 0.839 -2.360", "H 1.854 1.757 -0.445"], "the reactants' complex": ["Si 1.493 -2.259 1.160", "Si -0.173 -1.340 2.536", "Si -2.304 -1.834 1.686", "H -0.047 -1.920 3.902", "O -0.278 -0.264 -3.132", "O -0.915 -0.622 -1.895", "Cl 2.040 1.748 -2.772", "O 1.717 1.275 0.306", "O -0.556 3.281 -1.873", "O -0.781 1.386 -0.175", "H 2.849 -1.788 1.547", "H 1.256 -1.904 -0.264", "H 1.461 -3.742 1.274", "H -0.001 0.133 2.648", "H -2.524 -3.305 1.697", "H -3.370 -1.194 2.503", "H -2.430 -1.353 0.286", "H 2.001 1.448 -0.625", "H -0.397 -1.387 -1.578", "H 0.447 0.371 -2.871", "H -0.794 2.205 -0.802", "H 2.062 2.018 0.826", "H -0.366 4.153 -1.491", "H 0.302 2.965 -2.249", "H -0.894 0.593 -0.784", "H 0.204 1.335 0.141"], "saddle 1": ["Si -2.163 0.017 2.855", "Si -2.409 -0.659 0.616", "Si -2.782 1.029 -0.979", "H -1.071 -1.387 0.209", "O 0.330 -1.560 0.065", "O 2.011 -1.898 -0.157", "Cl 0.380 1.441 0.760", "O 1.205 1.548 -2.276", "O 2.931 -0.222 1.589", "O 2.346 -0.884 -2.456", "H -3.265 -0.582 3.657", "H -2.250 1.493 2.963", "H -0.869 -0.460 3.401", "H -3.393 -1.772 0.480", "H -4.129 0.827 -1.579", "H -1.770 0.954 -2.060", "H -2.742 2.365 -0.339", "H 0.921 1.582 -1.332", "H 2.460 -1.287 0.533", "H 0.437 -0.572 0.243", "H 2.176 -1.477 -1.097", "H 0.376 1.570 -2.779", "H 2.257 0.483 1.447", "H 3.780 0.181 1.348", "H 3.283 -0.761 -2.674", "H 1.949 0.031 -2.439"], "the products' complex": ["Si -2.489 -1.349 -0.867", "Si -2.098 0.854 -0.135", "Si -1.569 2.219 -1.977", "H -0.469 -0.580 1.919", "O -0.903 0.861 1.042", "O 2.047 -1.716 0.985", "Cl 1.654 2.171 0.009", "O 3.387 0.307 1.840", "O 1.628 -0.671 -1.331", "O -0.094 -1.399 2.331", "H -2.757 -2.264 0.275", "H -3.661 -1.375 -1.784", "H -1.304 -1.864 -1.606", "H -3.344 1.368 0.498", "H -1.245 3.613 -1.577", "H -0.447 1.660 -2.772", "H -2.779 2.253 -2.848", "H -0.044 1.293 0.788", "H 2.650 -0.979 1.368", "H 1.585 0.276 -1.054", "H 2.937 0.998 1.294", "H 4.317 0.328 1.565", "H 0.766 -0.865 -1.733", "H 1.835 -1.394 0.035", "H -0.768 -2.087 2.212", "H 1.165 -1.659 1.523"]}, "run_times": ["search by a learned potential (OrbMol-v2) plus a model of solvation, 2 runs (26 atoms): 362 to 680 s each on 32 vCPUs (AMD EPYC, Intel Xeon).", "convergence of saddles, with the descents to their ends, by B3LYP-D4 in C-PCM water, in PySCF, 3 runs (26 atoms): 718 to 1,096 s each on 8 vCPUs (AMD EPYC).", "relaxation of the lowest candidates by B3LYP-D4 in C-PCM water, in PySCF, 3 runs (26 atoms): 162 to 474 s each on 8 vCPUs (AMD EPYC, Intel Xeon).", "vibrations by B3LYP-D4 in C-PCM water, in PySCF, 3 runs (26 atoms): 712 to 1,171 s each on 16 vCPUs (AMD EPYC, Intel Xeon).", "def2-TZVPD single points in PySCF, in four functionals in SMD water, and in ωB97M-V also in C-PCM and a vacuum, 11 runs (3 to 26 atoms): 18 to 1,289 s each on 4 vCPUs (AMD EPYC, Intel Xeon).", "search by a learned potential (OrbMol-v2) plus a model of solvation, 5 runs (11 to 15 atoms): 17 to 351 s each on 16 vCPUs (AMD EPYC, Intel Xeon).", "relaxation of the lowest candidates by B3LYP-D4 in C-PCM water, in PySCF, 6 runs (3 to 15 atoms): 17 to 277 s each on 4 vCPUs (AMD EPYC, Intel Xeon).", "vibrations by B3LYP-D4 in C-PCM water, in PySCF, 6 runs (3 to 15 atoms): 7 to 371 s each on 4 vCPUs (AMD EPYC, Intel Xeon).", "search by a learned potential (OrbMol-v2) plus a model of solvation, 2 runs (3 to 4 atoms): 10 to 60 s each on 4 vCPUs (AMD EPYC)."]}